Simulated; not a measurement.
{"formula": "Bi2TiO5", "space_group": "C2/c", "property": "refractive index and optical absorption", "method": {"name": "r²SCAN by independent particles, moved to HSE06's gap, without excitons, local fields, phonons or spin–orbit coupling", "program": "dft", "known_error": "In our tests on 54 crystals with direct gaps over 1.2 eV, it missed the refractive index measured below the gap by 3% on average, while Abbe numbers were about a quarter too high, and absorption near the edge was often only half the measured."}, "notes": ["If p, d or f levels of Bi form a band edge, spin–orbit coupling mixes them, which can brighten a weak or forbidden transition, though not one that parity forbids, and can shrink the spread between polarisations.", "The onsets share the error of HSE06's gap. In our tests on 35 oxides of early transition metals to which it gave over 4 eV, HSE06's gap was always wider than the measured one, mostly an edge of absorption, by 1.0 eV on average.", "Coordinates of k are in the reciprocal axes of the conventional cell.", "The remaining notes are on the crystal's structure and ground state.", "With spin–orbit coupling a gap in r²SCAN is usually too narrow, so it needn't be nearer the real one than the gap without."], "caution": "Some of these results are doubtful; see the notes after them.", "values": {"refractive_index_at_long_wavelengths": 2.21, "electronic_permittivity": 4.87, "refractive_index_at_589_nm": 2.29, "refractive_index_at_589_nm_by_polarisation": {"along b": 2.27, "along c": 2.29, "perpendicular to the bc plane": 2.3}, "birefringence_at_long_wavelengths": 0.022, "birefringence_at_589_nm": 0.027, "abbe_number": 21, "onset_of_direct_absorption_at_1_per_μm_eV": 4.19, "onset_above_band_gap_eV": 0.13, "onset_of_direct_absorption_at_10_per_μm_eV": 4.51, "direct_absorption_at_589_nm_per_μm": 0, "efficiency_of_an_ideal_solar_cell_0.5_μm_thick_by_direct_absorption_percent": 0.0}, "structure": {"cell": {"a": 15.496, "b": 7.075, "c": 11.211, "beta": 122.57}, "sites": [["Bi", "8f", 0.0436, 0.2432, 0.4905], ["Bi", "8f", 0.1399, 0.1186, 0.845], ["Ti", "8f", 0.1855, 0.4034, 0.3132], ["O", "8f", 0.0255, 0.0943, 0.9123], ["O", "8f", 0.0891, 0.5156, 0.1498], ["O", "8f", 0.1258, 0.188, 0.3228], ["O", "8f", 0.1924, 0.1357, 0.6713], ["O", "8f", 0.2101, 0.4428, 0.9583]], "relaxed_in": "r²SCAN", "starting_structure": "a calculated one from the Alexandria database"}, "ground_state": {"method": "r²SCAN", "program": "dft", "energy_above_hull_meV_per_atom": 62, "magnetic_order": "none"}, "notes_on_the_results": {"notes": ["Every transition is moved up by 0.70 eV, which makes the least direct gap 4.11 eV, as in HSE06. The band gap in HSE06 is 4.07 eV, and without phonons nothing is absorbed between the two.", "The transition across r²SCAN's least direct gap, at a point near k = (0.42, 0.4, −0.64), is weak: its Kane energy 2|p|²/m is 0.07 eV, as a mean over polarisations. The first transition at that point whose mean Kane energy is 1 eV or more lies 0.91 eV higher.", "Some polarisation reaches 1 per μm at 4.14 eV, and at 4.33 eV all of them do, a spread of 0.19 eV. The first polarisation lies at 12° from c and the last at 57° from c, 69° apart.", "Up to 11 eV, the mean ε₂, smoothed by 0.1 eV, has a peak of 8.7 at 7.6 eV.", "Spin–orbit coupling, which is left out, narrows the least direct gap by 0.47 eV, and may move the onsets by as much.", "The remaining notes are on the crystal's structure and ground state.", "Another structure of this formula, one from the Materials Project in space group Cmc2_1, lies 49 meV per atom below the crystal.", "The ground state's band edges weren't searched for again with spin–orbit coupling, so its gap with that may be too wide.", "Without spin–orbit coupling, a wide gap in r²SCAN of an oxide of Bi is typically within about 10% of the measured edge of absorption."]}, "run_times": {"this_property": ["HSE06 single point with band energies (32 atoms, 12 k-points, bands at 6 k-points): 37 s on 16 vCPUs (AMD EPYC).", "r²SCAN single point with independent-particle optics (32 atoms, 45 k-points, 270 bands, k·p interpolation between the k-points): 52 s on 16 vCPUs (AMD EPYC).", "r²SCAN single point with independent-particle optics (32 atoms, 45 k-points, 1 k-point for the optics, 73 empty bands): 25 s on 16 vCPUs (AMD EPYC).", "Together these used 30 vCPU-minutes."]}}